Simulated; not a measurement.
{"material": "amorphous Si₇₂Ca₁₇B₁₁ oxynitride with 59% N", "nominal_atomic_percent": {"B": 4.64, "Ca": 7.17, "N": 34.11, "O": 23.71, "Si": 30.37}, "how_its_cells_were_made": "The learned potential PET-MAD-S 1.6 cooled 6 melts of about 100 atoms (starting temperature 3900 to 4300 K) at 110 to 120 K/ps, with its pressure corrected to DFT's, to 45% of their starting temperature, and then to 300 K in a few ps. VASP, in r²SCAN+rVV10 without spin, then relaxed each glass's atoms and volume at 0 K. Springs kept the hot anions from pairing. So fast a quench leaves more disorder than a real glass has, and the composition may really crystallise or unmix.", "caution": "Some of these results are doubtful; see the notes after them.", "cell": "Number 2 of 6. One cell's values scatter about the glass's.", "atoms_in_the_cell": {"B": 4, "Ca": 7, "N": 34, "O": 24, "Si": 31}, "structure": {"method": "A learned potential's quench, last relaxed in r²SCAN+rVV10 by our DFT code.", "cubic_cell_side_angstrom": 10.77, "positions_angstrom": {"B": [[4.14, 2.03, 5.53], [8.6, 2.06, 1.47], [3.75, 4.34, 9.8], [0.35, 5.51, 2.46]], "Ca": [[7.74, 6.66, 5.61], [6.61, 7.52, 8.74], [7.09, 1.17, 3.71], [4.0, 6.4, 1.08], [6.81, 3.94, 10.59], [5.22, 1.78, 8.05], [0.28, 2.72, 9.1]], "N": [[9.17, 2.01, 4.61], [3.58, 4.16, 2.33], [0.69, 4.11, 2.19], [10.58, 10.22, 3.15], [2.64, 10.35, 3.31], [6.37, 10.08, 10.67], [1.46, 8.32, 4.75], [2.57, 9.58, 7.0], [9.02, 10.26, 5.59], [4.1, 9.18, 0.67], [0.9, 6.19, 3.61], [0.82, 0.47, 5.58], [8.54, 3.51, 1.7], [6.24, 3.48, 3.5], [2.1, 9.11, 9.73], [5.42, 10.13, 2.85], [4.69, 8.87, 8.69], [10.05, 1.73, 1.23], [8.71, 4.95, 3.98], [8.42, 6.49, 10.53], [1.31, 10.59, 0.68], [4.21, 1.75, 4.11], [6.2, 7.65, 4.24], [7.53, 2.95, 8.6], [3.71, 0.61, 9.85], [4.39, 1.62, 1.68], [5.04, 2.94, 6.11], [7.09, 0.45, 7.51], [1.97, 7.76, 1.63], [4.57, 3.28, 10.01], [2.95, 5.39, 9.78], [7.48, 1.28, 1.34], [2.1, 2.61, 0.29], [2.28, 7.21, 7.72]], "O": [[7.85, 9.62, 3.3], [3.93, 7.56, 5.77], [3.29, 1.37, 6.49], [6.55, 8.01, 1.5], [0.4, 6.48, 9.7], [5.82, 6.21, 10.55], [6.86, 5.54, 1.93], [10.53, 6.54, 6.19], [6.33, 10.2, 5.28], [6.78, 5.57, 7.7], [8.67, 0.76, 9.65], [1.08, 4.78, 7.86], [9.23, 10.03, 0.81], [9.27, 4.85, 7.77], [5.4, 5.44, 5.17], [9.66, 1.57, 7.35], [3.66, 6.83, 3.43], [9.51, 7.92, 4.31], [10.36, 6.16, 1.54], [7.55, 8.45, 6.94], [7.58, 3.89, 5.96], [10.53, 3.95, 5.75], [1.45, 0.8, 8.41], [10.21, 4.25, 10.57]], "Si": [[7.91, 0.1, 0.2], [5.65, 9.36, 1.34], [2.03, 0.38, 6.82], [7.62, 4.43, 2.83], [2.0, 0.04, 9.83], [2.34, 9.08, 0.73], [9.27, 9.54, 4.05], [3.72, 2.01, 0.13], [4.01, 0.44, 2.99], [3.06, 8.64, 8.43], [6.35, 9.24, 3.96], [10.54, 0.05, 1.44], [7.49, 9.99, 6.48], [5.98, 3.92, 5.2], [4.82, 6.87, 4.62], [2.2, 3.57, 1.64], [4.76, 9.92, 9.97], [10.59, 5.07, 6.88], [9.16, 3.63, 4.89], [9.87, 0.98, 5.76], [10.2, 3.43, 1.26], [9.98, 5.97, 10.71], [2.12, 7.39, 3.22], [2.48, 8.1, 6.21], [8.2, 1.42, 8.23], [7.07, 6.65, 0.73], [0.1, 7.16, 4.71], [1.25, 10.29, 4.14], [1.72, 6.04, 8.81], [4.61, 2.92, 2.86], [7.71, 4.3, 7.64]]}}, "density": {"method": "The volume that VASP's r²SCAN+rVV10 gave after the learned potential's quench.", "known_error": "It was 4% from the measured density (root mean square) in 45 oxide glasses and dense films.", "g_per_cm3": 2.73}, "thermal_conductivity": {"method": "Calculated by the harmonic theory of Allen and Feldman, in r²SCAN+rVV10 without spin, by our plane-wave PAW DFT code. That relaxed the cell's atoms again at its volume, to 0.003 eV/Å, and found its force constants by perturbation theory, at 500 eV and Γ. They were interpolated to 4×4×4 wavevectors, with the long-ranged forces of the Born charges. A mode's diffusivity sums its couplings to the others by the heat flux, and we gave that sum's delta function a Gaussian's standard deviation of 1.6 meV, which is four spacings of the lower half of the modes. The modes have Bose–Einstein statistics, and the structure is frozen at every temperature. Anharmonicity, the long free paths of sound waves, any electrons' heat and a film's interfaces are left out.", "known_error": "It usually reads low, and it failed its check on films. For about 55 bulk oxide glasses at room temperature, it gave a median 0.8 of the measured value, and 0.65 to 1.1 for eight in ten. About a quarter of those were measured as diffusivities, which we multiplied by our own heat capacities. For 19 oxide and nitride films the median was 0.8 too, but that range was 0.5 to 1.6, and it predicted the changes between one laboratory's films no better than assuming none. In–Zn and In–Ga–Zn oxides read 0.45 to 0.75, and no oxide of Hf or Zr could be checked. Other temperatures are nearly unchecked, and the cold values can be much lower still, as Si₃N₄'s was at 100 K.", "at_300_k_w_per_m_k": 0.995, "along_x_y_and_z_at_300_k_w_per_m_k": [0.988, 0.975, 1.02], "by_temperature_w_per_m_k": {"100 K": 0.439, "150 K": 0.649, "200 K": 0.801, "250 K": 0.912, "300 K": 0.995, "400 K": 1.11, "500 K": 1.18, "600 K": 1.22}}, "dielectric_response": {"method": "Perturbation theory in r²SCAN+rVV10 by our DFT code, on a shifted 2×2×2 mesh, with the ions' part from the harmonic modes at Γ. One soft mode can dominate that part in a cell.", "known_error": "These weren't themselves checked against measurements. In 356 oxide cells both constants were a median 2% above those of a method in VASP, whose static constant erred by about 25% against measured oxides. That one was 1.6 to 1.8 times too high for five of nine films with much La or Zr, and only 0.4 to 0.6 of the four highest measured constants, those of Nb₂O₅, SrTa₂O₆, LaLuO₃ and a bismuth borate.", "electronic_dielectric_constant": 3.31, "static_dielectric_constant": 8.18, "mean_born_charges_e": {"B": 1.97, "Ca": 2.41, "N": -2.24, "O": -1.95, "Si": 3.17}}, "notes_on_the_results": {"caution": ["In this cell, as last relaxed in r²SCAN+rVV10 by our DFT code, boron has only two neighbours within 2 Å at 1 of 4 sites. The learned potential's fast quench often leaves such atoms, which a real glass needn't have. In r²SCAN+rVV10, cells with them typically have a harmonic mode at 1,800 to 2,100 cm⁻¹, which cells without them lack."]}, "run_times": ["r²SCAN+rVV10 relaxation, perturbation theory with a field and Allen–Feldman sums in our DFT code (100 atoms): 471 s on 16 vCPUs (AMD EPYC)."]}